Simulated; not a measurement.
{"formula": "YbAgO2", "space_group": "R-3m", "property": "refractive index and optical absorption", "method": {"name": "r²SCAN by independent particles, moved to HSE06's gap, without excitons, local fields, phonons or spin–orbit coupling", "program": "dft", "known_error": "We have no test on compounds of ytterbium, and in our tests on 54 other crystals with direct gaps over 1.2 eV, it missed the refractive index measured below the gap by 3% on average."}, "notes": ["Spin–orbit coupling, which is left out, splits a partly filled f shell, and may change the gap and this spectrum markedly.", "The onsets share the error of HSE06's gap. We have no test on such magnets, and in our tests on 44 magnetic insulators of 3d metals HSE06 missed the measured gap by 0.7 eV on average.", "The remaining notes are on the crystal's structure and ground state.", "r²SCAN binds trivalent Yb too weakly, by about 0.6 eV for each Yb atom beyond its usual error, and divalent YbCl₂ by 0.4, in our tests against measurement. It also puts Yb's filled 4f levels too high, which narrows the gap of a compound of divalent Yb or closes it.", "Beside the open 4f shell of trivalent Ce, Eu or Yb, the gap in r²SCAN usually opens at the 4f levels, and was 4 to 8 times too narrow in our tests on five oxides.", "With spin–orbit coupling a gap in r²SCAN is usually too narrow, so it needn't be nearer the real one than the gap without.", "r²SCAN can choose the wrong magnetic order, or give one to a crystal that really has none."], "caution": "Some of these results are doubtful; see the notes after them.", "values": {"refractive_index_at_long_wavelengths": 2.0, "electronic_permittivity": 4.0, "refractive_index_at_589_nm": 2.05, "refractive_index_at_589_nm_by_polarisation": {"across c": 2.07, "along c": 2.0}, "birefringence_at_long_wavelengths": 0.054, "birefringence_at_589_nm": 0.064, "abbe_number": 30, "onset_of_direct_absorption_at_1_per_μm_eV": 4.21, "onset_above_band_gap_eV": 0.58, "onset_of_direct_absorption_at_10_per_μm_eV": 4.27, "direct_absorption_at_589_nm_per_μm": 0, "efficiency_of_an_ideal_solar_cell_0.5_μm_thick_by_direct_absorption_percent": 0.0}, "structure": {"cell": {"a": 3.435, "c": 18.54}, "sites": [["Ag", "3a", 0, 0, 0], ["Yb", "3b", 0, 0, 0.5], ["O", "6c", 0, 0, 0.1111]], "relaxed_in": "r²SCAN", "starting_structure": "a calculated one from the Materials Project"}, "ground_state": {"method": "r²SCAN", "program": "dft", "energy_above_hull_meV_per_atom": 0, "magnetic_order": "antiferromagnetic", "kind_of_order_is_decided_in_this_method": false}, "notes_on_the_results": {"notes": ["The shift to HSE06's gap, of 3.27 eV, is probably set by d or f levels. It would then be false for the other transitions, and this spectrum far from the real one.", "Every transition is moved up by 3.27 eV, which makes the least direct gap 3.99 eV, as in HSE06. The band gap in HSE06 is 3.63 eV, and without phonons nothing is absorbed between the two.", "The transition across r²SCAN's least direct gap is forbidden or nearly so: its Kane energy 2|p|²/m is under 0.01 eV. No transition at that point up to 3.0 eV higher has a mean Kane energy of 1 eV.", "The polarisations' onsets lie close together: their spread, from where one reaches 1 per μm to where all do, is 0.01 eV.", "Up to 11 eV, the mean ε₂, smoothed, has peaks of 2.9 at 4.4 eV, 1.2 at 6.0 eV, 8.8 at 7.7 eV and 4.5 at 9.4 eV.", "The shift exceeds the gap that it corrects, so the strength of the absorption near the edge is uncertain. Where that absorption is strong, the index is uncertain too, even at long wavelengths. In a magnet one shift for all transitions is crude, and those within an ion's own shell, which colour many such crystals, are missing. r²SCAN misplaces the f levels of Yb, so the transitions from or to them are unreliable.", "The remaining notes are on the crystal's structure and ground state.", "The magnetic order is undecided, since the lowest states are too close to rank with confidence.", "The gap depends on the order: in r²SCAN and on the same k-points, another state, with a net moment of 1.0 μB per formula unit, has a gap that is 0.16 eV narrower."]}, "run_times": {"this_property": ["HSE06 single point with band energies (8 atoms, 64 k-points, bands at 7 k-points, spin-polarised): 2.0 min on 16 vCPUs (AMD EPYC).", "r²SCAN single point with independent-particle optics, 2 runs (8 atoms, 361 k-points, spin-polarised): 68 s (1 k-point for the optics, 22 empty bands) and 16 min (37 empty bands) on 4 vCPUs (AMD EPYC).", "Together these used 99 vCPU-minutes."]}}